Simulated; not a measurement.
{"molecule": "Rh(NH3)", "what": "The cross section and rate for the ionisation of amminerhodium by electrons, with its polarisability, in the gas", "formula": "H3NRh", "ligands": {"NH3": "ammine"}, "about": "Each species is calculated as one molecule in vacuum, in its lowest form found. Molecules are chosen to fill series, and some have never been made.", "series": ["The ions of M(NH3), in the gas", "The ions of RhL (L neutral), in the gas"], "method": {"structure": "The lowest form found of the neutral, a doublet, from starts that the learned potential OrbMol-v2 proposed. It was relaxed in ωB97X-D3(BJ), in PySCF.", "cross_section": "The binary-encounter-Bethe (BEB) model of Kim and Rudd (Phys. Rev. A 50, 3954), a formula with no fitted constant, on the binding and kinetic energies of Hartree–Fock orbitals from PySCF 2.15.1. Those are in def2-TZVP. The level with the largest share (96%) of the orbital that ωB97X-D3(BJ)'s ion lacks is moved to ωB97M-V's vertical ionisation energy, as is any that lies above that, and the others keep Hartree–Fock's energies, which are often too deep. The rates depend strongly on those levels, so they're rougher than the peak. It's the total over all the ions that a collision gives, but leaves out excitation followed by autoionisation. Orbitals of like energies are listed together. Atoms beyond Ne have that basis uncontracted, and SBKJC core potentials, after Huo and Kim (Chem. Phys. Lett. 319, 576). Ionisation from those cores is left out.", "on_G₀W₀'s_levels": "The same sum, on ωB97X-D3(BJ)'s orbitals in that basis, with their binding energies from PySCF's G₀W₀ (density-fitted, by analytic continuation), and with no level moved. Each estimates a band of the photoelectron spectrum, without spin–orbit coupling, though beyond about 20 eV a real band often breaks up into satellites. Levels that DFT puts deeper than 40 eV only keep DFT's energies, and are marked so. A level's make-up is Löwdin's, in the free atoms' orbitals. Each spin has levels of its own, which only roughly stand for the ion's multiplets.", "dipole_and_polarisability": "ωB97M-V without its VV10 term, in PySCF, with all electrons in x2c-TZVPPall and diffuse functions. The polarisability is the electronic part alone, from the dipole in small static fields."}, "checks_against_measurements": ["On 1 measured peak cross section of a transition metal's compound, BEB on Hartree–Fock's levels is off by 0.30 Å² (2.0%), but that is too few to judge. BEB on G₀W₀'s levels is off by 9.7%.", "The rates, and the cross sections away from the peak, aren't checked.", "On 23 measured first photoelectron bands of transition metals' compounds (mostly closed shells), G₀W₀ is off by a mean of 0.25 eV (2.6%) and at most 0.7 eV, which passes the limit of 5% that was set beforehand. Their deeper levels aren't checked.", "On 16 measured polarisabilities (of hydrides, halides, three metallocenes and OsO4), ωB97M-V is off by a mean of 0.31 Å³ (3.6%), which passes the limit of 6% that was set beforehand, as do its trends. It had no case like this one, so this counts as unchecked."], "doubts": ["Some of these results are doubtful; see the notes after them."], "vertical_ionisation_energy_eV": {"ωB97M-V": 5.99, "PBE0-D3(BJ)": 5.95, "r²SCAN-D4": 6.04, "B2GP-PLYP-D3(BJ)": 6.03, "CCSD(T)": 6.03}, "Hartree–Fock_orbitals_[binding_eV,kinetic_eV,electrons]": [[5.9, 50.9, 1, "moved to the ionisation energy"], [6.2, 43.5, 1], [8.3, 72.4, 2], [8.7, 72.8, 1], [9.0, 73.1, 3], [10.0, 74.3, 1], [14.0, 44.6, 2], [18.5, 36.2, 4], [32.3, 49.5, 2], [59.4, 64.8, 2], [61.0, 64.8, 2], [62.3, 64.4, 2], [98.2, 43.0, 2], [424.3, 601.9, 2]], "BEB_cross_section_Å²": {"8 eV": 0.627, "10 eV": 1.64, "12 eV": 2.83, "15 eV": 4.35, "20 eV": 6.4, "30 eV": 9.07, "50 eV": 11.0, "70 eV": 11.3, "100 eV": 10.9, "200 eV": 8.77, "500 eV": 5.23, "1000 eV": 3.19}, "its_peak": {"eV": 70, "Å²": 11.3}, "BEB_rate_coefficient_for_Maxwellian_electrons_m³_per_s": {"kT = 2 eV": {"value": 1.9e-15, "with_the_methods'_highest_and_lowest_ionisation_energies": [1.9e-15, 1.9e-15]}, "kT = 3 eV": {"value": 8.1e-15, "with_the_methods'_highest_and_lowest_ionisation_energies": [8e-15, 8.1e-15]}, "kT = 5 eV": {"value": 3.1e-14, "with_the_methods'_highest_and_lowest_ionisation_energies": [3.1e-14, 3.1e-14]}, "kT = 10 eV": {"value": 1.1e-13, "with_the_methods'_highest_and_lowest_ionisation_energies": [1.1e-13, 1.1e-13]}}, "on_G₀W₀'s_levels": {"G₀W₀_levels_[binding_eV,kinetic_eV,electrons,make-up]": [[5.5, 42.0, 1, "54% Rh 4d, 42% Rh 5s"], [6.5, 55.0, 1, "69% Rh 4d, 23% Rh 5s"], [6.5, 70.9, 2, "99% Rh 4d"], [6.9, 70.8, 1, "100% Rh 4d"], [7.2, 71.9, 3, "99% Rh 4d"], [8.0, 73.4, 1, "100% Rh 4d"], [12.9, 45.5, 2, "80% N 2p"], [17.7, 37.0, 4, "66% N 2p, 31% H 1s"], [28.7, 50.5, 2, "60% N 2s, 35% H 1s"], [53.1, 65.1, 4, "100% Rh 4p", "DFT's"], [54.2, 65.2, 2, "100% Rh 4p", "DFT's"], [86.8, 43.7, 2, "100% Rh 4s", "DFT's"], [393.2, 601.4, 2, "100% N 1s", "DFT's"]], "BEB_cross_section_Å²": {"8 eV": 1.34, "10 eV": 3.14, "12 eV": 4.67, "15 eV": 6.57, "20 eV": 8.99, "30 eV": 11.9, "50 eV": 13.9, "70 eV": 14.1, "100 eV": 13.5, "200 eV": 10.6, "500 eV": 6.25, "1000 eV": 3.79}, "its_peak": {"eV": 64, "Å²": 14.1}, "BEB_rate_coefficient_for_Maxwellian_electrons_m³_per_s": {"kT = 2 eV": 3.4e-15, "kT = 3 eV": 1.3e-14, "kT = 5 eV": 4.7e-14, "kT = 10 eV": 1.5e-13}, "agreement": "Its first level, at 5.48 eV, is 9% below ωB97M-V's vertical ionisation energy without its spin–orbit shift. Its peak is 25% above that on Hartree–Fock's levels, and its rate at kT = 3 eV is 67% above theirs."}, "in_ωB97M-V": {"dipole_moment_D": 2.73, "mean_polarisability_Å³": 9.39}, "atoms_in_ωB97X-D3(BJ)_Å": "Rh 0.000 0.000 0.000; N 0.850 -0.544 1.848; H 0.932 -1.553 1.915; H 1.775 -0.140 1.949; H 0.273 -0.219 2.616", "notes_on_the_results": {"doubts": ["In the reference determinant of CCSD(T), Rh(NH3) is a mixture of spins (⟨S²⟩ is 1.18, against 0.75 for a pure doublet), which makes CCSD(T) less sure."]}, "run_times": ["ωB97X-D3(BJ) relaxations of a neutral species, with its vibrations, and its single points in four functionals and with spin–orbit coupling, and its ions at that structure, its Hartree–Fock orbitals and its dipole in small fields, in PySCF (5 atoms): 552 s on 4 vCPUs (AMD EPYC).", "ωB97X-D3(BJ) single points of a neutral and its cation, with the neutral's Hartree–Fock orbitals and G0W0 levels, in PySCF (5 atoms): 23 s on 4 vCPUs (AMD EPYC)."]}